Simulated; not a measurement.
{"formula": "Sr2Rh4SnSb3", "space_group": "P-4m2", "property": "magnetic moments under pressure", "method": {"name": "r²SCAN, from cells of slightly less and more volume with the shape and atoms relaxed, at 0 K", "program": "dft", "known_error": "In our tests of r²SCAN on three strongly magnetic metals, the net moment's fall with pressure was within 12% of the measured one in two of them, but three times too small in YFe₂, and in 29 crystals whose d ln m/d ln V was 1 or more, another meta-GGA found no magnetic order in half, and typically differed by a factor of two in the rest."}, "notes": ["The values leave out spin–orbit coupling."], "caution": "Some of these results are doubtful; see the notes after them.", "structure": {"cell": {"a": 4.529, "c": 10.736}, "sites": [["Sr", "2g", 0, 0.5, 0.2484], ["Rh", "1a", 0, 0, 0], ["Rh", "1b", 0.5, 0.5, 0], ["Rh", "2g", 0, 0.5, 0.6282], ["Sn", "1c", 0.5, 0.5, 0.5], ["Sb", "1d", 0, 0, 0.5], ["Sb", "2g", 0, 0.5, 0.8722]], "relaxed_in": "r²SCAN", "starting_structure": "a calculated one from the Alexandria database"}, "values": {"log_moment_slope_with_log_volume": 5.11, "hydrostatic_bulk_modulus_GPa": 101}, "ground_state": {"method": "r²SCAN", "program": "dft", "energy_above_hull_meV_per_atom": 0, "magnetic_order": "ferromagnetic", "kind_of_order_is_decided_in_this_method": false}, "notes_on_the_results": {"notes": ["With 2% less and more volume (steps of 0.02 in ln V), and the shape and atoms relaxed, in the same magnetic order, the pressure changes by +2.11 and −1.93 GPa, which is a bulk modulus of 101 GPa. Each 1% of volume changes a by 0.40% and c by 0.21%.", "The integral of the spin density's size, which is 0.07 μB per atom, changes by −12.08% when squeezed and by +8.35% when stretched, so d ln m/d ln V is 5.11. The net moment changes by −0.072 and +0.051 μB per formula unit.", "Its elastic constants didn't settle whether the structure is mechanically stable, and these results are for it with its symmetry kept.", "The remaining notes are on the crystal's structure and ground state.", "The magnetic order is undecided, since the lowest states are too close to rank with confidence. DFT often gives a metal weak moments that the real one lacks, so this one's may not be real."]}, "run_times": {"this_property": ["r²SCAN relaxation in a fixed cell, 5 runs (10 atoms, 384 k-points, spin-polarised): from 20 s to 2.6 min (both of those: 3 steps) on 16 vCPUs, summing to 4.4 min."]}}